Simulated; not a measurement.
{"formula": "ZrMn6Ge5Sb", "space_group": "P-6m2", "property": "Bader charges", "method": {"name": "r²SCAN, with Bader's analysis of the density", "program": "our DFT code", "known_error": "In our tests on over 100 crystals, our DFT code's and VASP's mean charges of an element differed by 0.01 e in the median, and by about 0.3 e at most, in perchlorates, where our DFT code's match a calculation with all the electrons."}, "notes": ["Sites are numbered by element in the order of the structure's list, and are given only where an element's atoms differ by 0.05 e or more.", "A Bader charge is not an oxidation state: in a salt it's usually smaller, and in an alloy it also counts how the atoms share the space.", "Our own script averages the atoms' charges, and gives any maximum of the density on a bond between two like atoms of a non-metal or metalloid to those atoms.", "Electrons between the atoms, as in an electride, count as an atom's unless the density has a maximum there.", "The values leave out spin–orbit coupling.", "The remaining notes are on the crystal's structure and ground state.", "r²SCAN can give a metal moments that are too large, or that the real one lacks, and can choose the wrong order."], "caution": "The crystal's structure or ground state is in some doubt; see the notes after the results.", "structure": {"cell": {"a": 5.161, "c": 8.334}, "sites": [["Zr", "1a", 0, 0, 0], ["Mn", "6n", 0.4981, 0.5019, 0.2435], ["Ge", "1c", "1/3", "2/3", 0], ["Ge", "1d", "1/3", "2/3", 0.5], ["Ge", "1e", "2/3", "1/3", 0], ["Ge", "2g", 0, 0, 0.3332], ["Sb", "1f", "2/3", "1/3", 0.5]], "relaxed_in": "r²SCAN", "starting_structure": "a calculated one, made by putting other elements into a structure from the Materials Project or the Crystallography Open Database and relaxing it with the learned potential PET-OMat"}, "values": {"mean_charges_e": {"Zr": 1.56, "Mn": 0.27, "Ge": -0.59, "Sb": -0.21}, "charges_of_unlike_sites_e": {"Ge1": -0.81, "Ge2": -0.29, "Ge3": -0.83, "Ge4": -0.51}, "mean_basin_volumes_Å3": {"Zr": 14.3, "Mn": 11.6, "Ge": 17.6, "Sb": 20.0}}, "ground_state": {"method": "r²SCAN", "program": "our DFT code", "energy_above_hull_meV_per_atom": 66, "magnetic_order": "antiferromagnetic", "kind_of_order_is_decided_in_this_method": false}, "notes_on_the_results": {"notes": ["The remaining notes are on the crystal's structure and ground state.", "The magnetic order is undecided, since the lowest states are too close to rank with confidence."]}, "run_times": {"this_property": ["Our DFT code, r²SCAN single point with Bader charges (26 atoms, 300 k-points, spin-polarised): 1.8 min on 16 vCPUs (AMD EPYC)."]}}